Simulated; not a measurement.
{"formula": "Cu3AsSe2S2", "space_group": "Fmm2", "property": "effective masses", "method": {"name": "HSE06 without phonons, as the bare bands' conductivity masses, averaged over each edge's carriers at 300 K", "program": "dft", "known_error": "Our tests don't cover masses that fail their checks, or that are from a gap under 0.1 eV."}, "notes": ["The remaining notes are on the crystal's structure and ground state.", "r²SCAN puts Cu's and Ag's filled d levels too high, so such a compound's gap is typically 0.6 to 1.1 eV too narrow, and can close."], "structure": {"cell": {"a": 7.59, "b": 7.704, "c": 10.788}, "sites": [["Cu", "4a", 0, 0, 0], ["Cu", "8b", 0.25, 0.25, 0.2242], ["As", "4a", 0, 0, 0.4894], ["Se", "8c", 0, 0.245, 0.8599], ["S", "8d", 0.253, 0, 0.1151]], "relaxed_in": "r²SCAN", "starting_structure": "a calculated one from the Open Quantum Materials Database"}, "values": {"electron_mass_mₑ": null, "hole_mass_mₑ": null}, "ground_state": {"method": "r²SCAN", "program": "dft", "energy_above_hull_meV_per_atom": 26, "magnetic_order": "none"}, "notes_on_the_results": {"notes": ["The electrons have no masses, since the DFT code finds no gap of 0.05 eV or more in HSE06 with spin–orbit coupling.", "The holes have no masses, since the DFT code finds no gap of 0.05 eV or more in HSE06 with spin–orbit coupling."]}, "run_times": {"this_property": ["HSE06 single point with band energies, 3 runs (8 atoms, 5×5×5 k-mesh): from 89 s (bands at 4 k-points) to 2.2 min (bands at 6 k-points) on 16 vCPUs, summing to 5.7 min.", "HSE06 single point (8 atoms, 5×5×5 k-mesh): 48 s on 16 vCPUs (AMD EPYC).", "r²SCAN single point with band energies, 2 runs (8 atoms, 45 k-points, bands at 54 k-points): 11 to 14 s each on 4 vCPUs (AMD EPYC).", "HSE06+SOC single point with band energies, 4 runs (8 atoms, 4×4×4 k-mesh): from 9.2 min to 15 min (both of those: bands at 11 k-points) on 16 vCPUs (AMD EPYC), summing to 50 min.", "Together these used 15 vCPU-hours."]}}